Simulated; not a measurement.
{"property": "adsorption energy", "adsorbate": "Fe(CO)5", "adsorbate_name": "pentacarbonyliron", "adsorbate_formula": "C5FeO5", "surface": "bare Cu(111)", "series": ["Adsorption of the metal carbonyls on bare Cu(111), changing the metal", "Adsorption of compounds of Fe on bare Cu(111), changing the ligands", "Adsorption of Fe(CO)5 on the metals, nitrides and oxides that meet in selective deposition, changing the surface"], "definition": "The energy of the slab with one adsorbate, less those of the relaxed clean slab and the free adsorbate, so that a negative one means binding. It has no zero-point, thermal or spin–orbit term.", "method": "Plane-wave PAW DFT, with a dipole correction and Gaussian smearing of 0.2 eV, extrapolated to none. r²SCAN+rVV10 relaxed the slabs at a cutoff of 570 eV with a shifted 2×2 mesh, and their energies are single points with a shifted 4×4 mesh. rev-vdW-DF2 and vdW-DF2 each relaxed the lowest structure and its references again, with no search of its own (so a looser form may be lower in it) and with the slab scaled to its own lattice, at 510 eV (570 for vdW-DF2). The free adsorbate is in a box, at Γ with 0.01 eV of smearing, relaxed from a conformer that the learned potential OrbMol chose. The DFT code's cutoffs are the middle of a smooth edge, and its single points have its search for lower electronic states. The slab's runs have no spin, and that with the adsorbate was tested for a magnetic state.", "slab": "The slab was cut from the bulk crystal, with 4 atomic layers. The lowest 2 are held at the bulk's places. Its cell has 64 Cu, and one adsorbate on one side, which is 1.14 per nm².", "search": "The learned potential PET-MAD with D3 and another learned potential proposed poses from 240 starts and 64 further moves. DFT took a few steps in 13 trials, and went on to relax 6. The search was for the whole molecule, and didn't look for its reactions, whose products may lie much lower. Starts were put in contact, so a barrier may lie between the gas and a structure here.", "known_errors": "Against 16 measured energies of NH₃ and small organic molecules on Cu, Ag, Au and Pt, r²SCAN+rVV10 failed our check. It missed them by 0.22 eV on average (31% of their mean), always binding too strongly, and changes between like cases by 0.22 eV (42%). The other methods' errors in the energies were 11% in rev-vdW-DF2, 34% in vdW-DF2 and 55% in RPBE (4 cases). None of those adsorbates had Fe. Against the RPA on its own structures, on Cu, Ru, Mo and TiN, r²SCAN+rVV10 bound molecules more strongly by 0.42 eV on average (44%, in 38 cases), and atoms and radicals by 0.45 eV (12%, in 17). rev-vdW-DF2 did so by 21% and 13%. In 70 random cases, two searches that were at least as thorough as this one differed by over 0.05 eV in five (by up to 1.2 eV, or about 50%), and in a sixth only one of them found a minimum with the molecule whole. So a lower structure is missed in a few per cent or more. In 25 cases, 1.3 to 2 times the area moved the energy by 0.02 eV on average (1%), and 0.19 at most. On ten metallic faces two more held layers moved CO's and O's energies by 0.06 eV on average (2%), and by 0.13 at most.", "adsorption_energy_eV": {"r²SCAN+rVV10": -0.55, "rev-vdW-DF2": -0.36, "vdW-DF2": -0.36}, "agreement": "The 3 functionals agree on the sign. They span 0.19 eV, or 35% of r²SCAN+rVV10's value.", "lower_product_from_another_start": {"about": "So in r²SCAN+rVV10 the whole adsorbate is at best metastable. The barrier to this wasn't calculated and may be high, and other products may lie lower.", "binding": "It is split into C4FeO4 (bonded to the surface's Cu) and CO (bonded to the surface's Cu). Within the adsorbate 1 Fe–C bond opened.", "energy_from_the_same_zero_eV": {"r²SCAN+rVV10": -1.85, "rev-vdW-DF2": -1.31, "vdW-DF2": -0.35}}, "log10_of_the_desorption_rate_per_s": {"about": "Only an estimate, which takes the binding energy for the barrier. Its prefactor of 1e16 per second is assumed, and could be off by two or three powers of ten. Each 0.1 eV of error in the energy is about another, and r²SCAN+rVV10 mostly binds too strongly, so the true rate is probably higher, and may lie outside the range. A reaction may come first.", "150 °C": {"r²SCAN+rVV10": 9, "range_over_the_functionals": [9, 12]}, "300 °C": {"r²SCAN+rVV10": 11, "range_over_the_functionals": [11, 13]}}, "in_r²SCAN+rVV10": {"geometry": {"about": "A bond here is a distance within 0.4 Å of the sum of two covalent radii, or 0.3 Å with H.", "binding": "No atom of it is within bonding distance of the surface, and it has no ordinary hydrogen bond.", "pair_that_comes_nearest_to_a_bond_ang": {"adsorbate Fe to surface Cu": 3.71}, "height_of_its_lowest_O_over_the_outermost_Cu_ang": 3.1, "its_most_changed_bonds_free_and_adsorbed_ang": {"Fe–C": [[1.786, 1.8], [1.786, 1.799], [1.791, 1.8], [1.792, 1.799]]}, "largest_move_in_the_slab_but_for_H_ang": {"Cu": 0.02}, "shortest_distance_to_its_periodic_images_ang": 4.69}, "parts_of_the_energy_eV": {"straining_the_slab": 0.0, "straining_the_adsorbate": 0.15, "between_its_periodic_images_without_the_slab": -0.01, "joining_the_two_in_those_shapes": -0.69}, "rVV10's_term_within_the_whole_eV": -0.5, "bader_charges_e": {"net_on_the_adsorbate's_atoms": -0.02}, "dipole_of_the_free_adsorbate_debye": 0.0, "work_function_clean_and_covered_eV": [4.93, 4.32], "d_band_centre_of_the_clean_site_from_the_fermi_level_eV": {"Cu": -2.6}, "structure": {"about": "In Å, from the slab's nearest atom, with z along the outward normal.", "cell_ang": [[10.07, 0.0, 0.0], [-5.035, 8.721, 0.0], [0.0, 0.0, 27.0]], "adsorbate": ["Fe -2.38 -2.20 3.57", "C -3.64 -0.96 3.25", "O -4.46 -0.16 3.13", "C -3.63 -3.46 3.25", "O -4.43 -4.26 3.12", "C -1.12 -3.44 3.24", "O -0.31 -4.24 3.11", "C -1.14 -0.94 3.24", "O -0.34 -0.13 3.11", "C -2.38 -2.20 5.35", "O -2.37 -2.20 6.49"], "nearest_atoms_of_the_slab": ["Cu 0.00 0.00 0.00", "Cu 0.00 -4.37 0.00", "Cu -5.04 -4.36 0.00", "Cu -5.04 0.00 0.00", "Cu -1.27 -2.18 0.03", "Cu -3.78 -2.18 0.01", "Cu -2.52 -4.37 -0.01", "Cu -2.52 0.00 -0.01", "Cu -3.78 -6.54 0.00", "Cu -3.78 2.18 0.00"]}}, "as_the_other_functionals_relaxed_it": {"rev-vdW-DF2": {"lattice_longer_by_percent": 1.3, "distance_from_its_Fe_to_Cu_ang": 3.92}, "vdW-DF2": {"lattice_longer_by_percent": 5.4, "distance_from_its_O_to_Cu_ang": 3.32}}, "orbital_levels_from_the_vacuum_eV": {"about": "An empty level within 1.2 eV of the vacuum is left out.", "r²SCAN+rVV10": {"free_adsorbate": {"highest_filled": -6.47, "lowest_empty": -2.12}}}, "runs_below": "They are those on the slab with its adsorbate, and any that ran out of memory. The references' had like inputs, and are left out with their warnings. The first steps were stopped after six on purpose, which the DFT code can call a failure.", "run_times": ["relaxations with a learned potential, and not DFT (75 atoms): 36 s on one shared H100.", "search for poses with the learned potential PET-MAD-S 1.6.0 and D3 (75 atoms): 1,338 s on 16 vCPUs (AMD EPYC).", "r²SCAN+rVV10 first steps from several poses in the DFT code, 4 runs (75 atoms): 445 to 997 s each on 8 vCPUs (AMD EPYC).", "r²SCAN+rVV10 relaxation, 6 runs (75 atoms): 63 to 1,138 s each on 8 vCPUs (AMD EPYC, Intel Xeon).", "r²SCAN+rVV10 single point (75 atoms): 650 s on 32 vCPUs (AMD EPYC).", "r²SCAN+rVV10 single point, 2 runs (75 atoms): 392 to 395 s each on 16 vCPUs (AMD EPYC).", "rev-vdW-DF2 relaxation, 2 runs (75 atoms): 442 to 663 s each on 8 vCPUs (AMD EPYC).", "rev-vdW-DF2 single point, 2 runs (75 atoms): 88 to 92 s each on 16 vCPUs (AMD EPYC).", "vdW-DF2 relaxation, 2 runs (75 atoms): 822 to 1,259 s each on 8 vCPUs (AMD EPYC).", "vdW-DF2 single point, 2 runs (75 atoms): 103 to 207 s each on 16 vCPUs (AMD EPYC, Intel Xeon)."]}